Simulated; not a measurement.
{"formula": "Ce2PtGa", "space_group": "Amm2", "property": "Bader charges", "method": {"name": "r²SCAN, with Bader's analysis of the density", "program": "our DFT code", "known_error": "In our tests on over 100 crystals, our DFT code's and VASP's mean charges of an element differed by 0.01 e in the median, and by about 0.3 e at most, in perchlorates, where our DFT code's match a calculation with all the electrons."}, "notes": ["Sites are numbered by element in the order of the structure's list, and are given only where an element's atoms differ by 0.05 e or more.", "A Bader charge is not an oxidation state: in a salt it's usually smaller, and in an alloy it also counts how the atoms share the space.", "Our own script averages the atoms' charges, and gives any maximum of the density on a bond between two like atoms of a non-metal or metalloid to those atoms.", "Electrons between the atoms, as in an electride, count as an atom's unless the density has a maximum there.", "The values leave out spin–orbit coupling.", "The remaining notes are on the crystal's structure and ground state.", "r²SCAN leaves the 4f electron of trivalent Ce at the Fermi level, which can make an insulator a metal. A partly filled 4f shell has several states in r²SCAN, and a calculation can end in one that is up to 0.1 eV per atom above the lowest.", "r²SCAN can give a metal moments that are too large, or that the real one lacks, and can choose the wrong order."], "values": {"mean_charges_e": {"Ce": 1.33, "Pt": -1.73, "Ga": -0.93}, "charges_of_unlike_sites_e": {"Ce1": 1.29, "Ce2": 1.37}, "mean_basin_volumes_Å3": {"Ce": 23.0, "Pt": 29.5, "Ga": 24.1}}, "structure": {"cell": {"a": 4.361, "b": 4.122, "c": 11.084}, "sites": [["Ce", "2a", 0, 0, 0], ["Ce", "2b", 0.5, 0, 0.2847], ["Pt", "2a", 0, 0, 0.7206], ["Ga", "2b", 0.5, 0, 0.573]], "relaxed_in": "r²SCAN", "starting_structure": "a calculated one from the Open Quantum Materials Database"}, "ground_state": {"method": "r²SCAN", "program": "our DFT code", "energy_above_hull_meV_per_atom": 45, "magnetic_order": "antiferromagnetic"}, "run_times": {"this_property": ["Our DFT code, r²SCAN single point with Bader charges (8 atoms, 1,056 k-points, spin-polarised): 1.7 min on 16 vCPUs (Intel Xeon)."]}}